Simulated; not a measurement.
{"material": "amorphous SiO₂/largely crystalline HfO₂ with an oxide layer of Be, at 3.6×10¹⁴ cations/cm²", "family": "thinner and thicker dipole layers between amorphous silica and largely crystalline hafnia", "design": {"dopant": "Be", "codopant": null, "share": 50, "cations": 4}, "added_cations_1e14_per_cm2": {"Be": 3.63}, "method": "Learned potentials made this structure. NEP89 quenched the two films, and PET-MAD relaxed them, and then, with every mass set to 25 u, melted the middle of the stack at 5000 K, held it at 3200 K for 4.5 ps, cooled it to 1400 K in 9 ps and then to 100 K, and relaxed it. r²SCAN at 500 eV (PAW, Γ point, dipole correction) then relaxed it for up to 12 steps, towards 0.12 eV/Å. Atoms tagged 0 stayed where the potentials put them, and those tagged 2 moved as one body. The undoped stacks' and crystalline oxides' values were calculated beforehand in the DFT code, with the same PAW files. A threshold shift is the vacuum step of a blank, which is the same stack with a layer of HfO₂, less this stack's. The blank's layer has as many cations as this one. What HSE06 adds to the blank is taken from a blank with eight. No cell was tested for whether bonds still join the silica to the hafnia.", "check_against_measurements": "At this dose the method failed its check. With La, Al and Y, mean shifts from the blank were 0.165 V off, where predicting no shift gives 0.166, though the three came out in the measured order. From the stack with no layer, which wasn't the check's zero, they were 0.05 V off. The measured values were interpolated or scaled from other doses, and the other elements and quantities are unchecked at this one. No measured shift was compared for Be.", "limits": "There is no silicon channel, gate metal or fixed charge, and the layer was put at the interface by hand. The potentials have no explicit long-range electrostatics. PET-MAD's energies favour large dipoles more than r²SCAN's do, so it probably exaggerates differences between layers. The slab's free faces can set its gap. The melt's height is fixed by an assumed volume for each oxide, which the added thickness mostly repeats.", "note": "This is one small glass. Its step scatters from glass to glass by 0.6 to 1.2 V, depending on the layer, so only the mean of many is a prediction. A state's shares are as the DFT code divides it among the atoms, and another division would give other shares.", "zero_of_the_shifts": "The blank only adds HfO₂ to HfO₂, which should shift nothing, yet its vacuum step lies 0.21 ± 0.05 V from that of the stack with no layer, for an unknown cause. So the zero of these shifts is unsure by about that much, and those from the blank were mostly more negative than the measured ones.", "threshold_shift_of_all_cells_V": {"mean": 0.007, "standard_error": 0.064, "cells": 128, "mean_from_the_stack_with_no_layer": 0.22}, "r2SCAN": {"vacuum_step_hafnia_less_silica_eV": -1.195, "slab_gap_eV": 4.068, "highest_filled_state_shares": {"Si": 0.01, "O": 0.94, "Hf": 0.04, "Be": 0.01}, "lowest_empty_state_shares": {"Si": 0.0, "O": 0.38, "Hf": 0.62, "Be": 0.0}, "threshold_shift_V": 0.529, "largest_force_left_eV_per_angstrom": 0.104, "dopants": {"Be": {"effective_coordination_number": 2.93, "oxygen_bond_angstrom": 1.539, "share_of_its_oxygens_on_Si": 0.4, "share_of_its_oxygens_on_Hf": 0.6}}, "Si_O_Si_bridges": 42, "oxygens_on_one_Si": 13, "O_O_bonds": 0}, "structure_from_the_learned_potentials": {"cell_angstrom": [10.5, 10.5, 27.0], "elements": "Si O Si O O O O O O Si O O Si O O O Si O O O Si O O O Si O O O O O Si O Si Si Si Si Si Si O O O O O Si Si O O O Si O O Si O Si Si O O Si O Si O O O O Si O O O O O Si O O O O Hf O O O O Hf O O Hf O Hf Hf O O O O O Hf O Hf O Hf O Hf Hf Hf O Hf O Hf O Hf O Hf O O Hf O O Hf O Hf O O O O O O Hf Hf Hf Hf O O O O Hf O O O O O O O O O Hf O O Be O Be O Be O O Be", "tags": "11010110011110111000000011111010111100011100100100101001100110111001000112222112122212121111211211121212221122211211221112111221122222221111221211111111", "positions_angstrom": [[8.166, 6.162, 15.084], [9.47, 6.197, 16.195], [9.562, 9.841, 6.57], [0.037, 6.118, 11.265], [8.583, 8.67, 5.962], [0.07, 1.124, 11.424], [1.47, 4.517, 13.363], [3.155, 3.699, 8.125], [9.185, 4.072, 5.866], [4.41, 6.337, 11.345], [1.314, 10.481, 9.56], [9.904, 8.482, 11.937], [7.979, 8.155, 9.673], [2.905, 9.26, 7.858], [3.574, 9.341, 10.34], [5.799, 3.096, 10.226], [2.299, 9.21, 9.374], [1.441, 1.63, 7.561], [7.373, 2.01, 6.045], [2.531, 6.176, 7.575], [7.741, 3.559, 6.496], [5.068, 5.57, 7.855], [2.299, 7.861, 5.635], [6.284, 1.317, 8.316], [2.702, 3.399, 13.475], [1.395, 2.716, 9.851], [9.578, 8.102, 9.422], [5.508, 5.206, 11.749], [8.375, 1.067, 12.655], [8.574, 0.166, 7.587], [6.191, 9.019, 11.592], [7.752, 3.458, 8.152], [3.627, 10.183, 11.717], [6.966, 2.49, 9.257], [5.299, 3.592, 11.751], [9.131, 1.89, 11.46], [7.122, 0.737, 7.06], [2.515, 6.272, 5.958], [0.587, 4.054, 7.581], [2.836, 1.044, 11.324], [6.219, 2.832, 12.818], [3.661, 5.792, 9.964], [2.121, 0.061, 5.657], [1.067, 1.28, 5.992], [8.476, 7.779, 12.358], [4.037, 5.784, 5.481], [10.129, 0.573, 5.658], [1.513, 7.938, 10.016], [3.575, 5.255, 8.41], [0.416, 9.106, 7.082], [9.414, 3.406, 11.903], [7.108, 8.424, 6.661], [8.819, 6.652, 13.492], [5.492, 5.781, 6.295], [1.964, 9.177, 6.532], [7.144, 9.414, 10.32], [5.227, 10.268, 12.034], [1.657, 3.068, 8.297], [7.347, 8.009, 8.221], [1.426, 1.25, 10.545], [7.905, 7.088, 10.958], [6.373, 9.893, 6.502], [5.302, 7.711, 11.253], [8.736, 4.551, 14.466], [0.062, 7.614, 10.648], [0.985, 2.749, 5.283], [1.237, 5.369, 5.41], [8.189, 1.884, 10.162], [6.233, 7.219, 6.029], [6.572, 4.59, 5.968], [0.334, 4.105, 5.98], [7.267, 8.762, 12.816], [2.843, 9.564, 13.016], [2.472, 8.156, 19.897], [0.709, 3.223, 21.712], [4.22, 7.042, 20.183], [5.966, 5.636, 19.698], [1.556, 9.09, 17.483], [4.252, 4.46, 17.149], [7.725, 0.416, 21.648], [0.44, 7.926, 16.467], [4.216, 3.227, 21.71], [0.715, 0.414, 21.654], [4.214, 1.791, 20.185], [6.796, 5.306, 15.661], [0.72, 7.04, 20.19], [9.607, 0.897, 17.176], [7.712, 3.225, 21.708], [4.11, 1.656, 18.125], [3.331, 6.639, 12.528], [7.782, 4.27, 17.796], [4.468, 9.735, 17.491], [9.463, 4.375, 21.285], [0.799, 1.315, 18.022], [6.08, 5.307, 17.681], [2.459, 0.379, 19.7], [2.619, 0.229, 17.624], [1.116, 8.655, 14.656], [2.565, 5.553, 17.502], [2.462, 4.374, 21.285], [5.516, 8.189, 16.78], [5.964, 2.907, 19.89], [9.863, 4.818, 17.708], [4.213, 5.666, 21.651], [0.71, 1.789, 20.183], [4.227, 8.474, 21.712], [5.878, 0.859, 17.515], [2.121, 6.586, 15.812], [5.966, 4.376, 21.279], [7.72, 8.475, 21.71], [5.971, 8.159, 19.888], [2.878, 7.631, 14.176], [1.849, 2.011, 13.467], [9.464, 5.635, 19.704], [7.703, 3.338, 15.831], [0.671, 6.615, 18.078], [9.474, 9.627, 21.281], [9.474, 8.157, 19.896], [5.801, 2.591, 16.328], [7.008, 7.059, 17.865], [10.092, 0.669, 15.014], [0.725, 8.472, 21.717], [4.326, 6.868, 17.985], [10.137, 4.92, 12.833], [1.453, 0.263, 14.229], [7.716, 1.791, 20.179], [5.973, 9.624, 21.28], [9.394, 9.288, 16.738], [4.531, 7.949, 15.099], [5.968, 0.382, 19.698], [7.712, 5.668, 21.657], [7.72, 7.042, 20.184], [4.217, 0.416, 21.653], [2.462, 2.903, 19.9], [9.469, 0.382, 19.693], [2.457, 5.631, 19.702], [2.556, 0.625, 15.7], [9.503, 2.915, 16.625], [3.576, 3.556, 14.801], [6.802, 9.786, 16.564], [0.714, 5.664, 21.662], [2.472, 9.625, 21.285], [7.779, 1.424, 18.0], [9.463, 2.909, 19.891], [8.879, 0.962, 14.163], [1.187, 4.155, 17.532], [4.438, 3.384, 16.014], [3.715, 3.436, 12.156], [8.018, 8.888, 16.19], [7.531, 7.682, 15.387], [7.646, 1.601, 14.793], [7.096, 1.781, 13.324]]}, "structure_after_r2SCAN": {"cell_angstrom": [10.5, 10.5, 27.0], "elements": "Si O Si O O O O O O Si O O Si O O O Si O O O Si O O O Si O O O O O Si O Si Si Si Si Si Si O O O O O Si Si O O O Si O O Si O Si Si O O Si O Si O O O O Si O O O O O Si O O O O Hf O O O O Hf O O Hf O Hf Hf O O O O O Hf O Hf O Hf O Hf Hf Hf O Hf O Hf O Hf O Hf O O Hf O O Hf O Hf O O O O O O Hf Hf Hf Hf O O O O Hf O O O O O O O O O Hf O O Be O Be O Be O O Be", "tags": "11010110011110111000000011111010111100011100100100101001100110111001000112222112122212121111211211121212221122211211221112111221122222221111221211111111", "positions_angstrom": [[8.264, 6.277, 14.997], [9.574, 6.296, 16.089], [9.562, 9.841, 6.57], [0.073, 6.15, 11.193], [8.583, 8.67, 5.962], [0.112, 1.134, 11.42], [1.522, 4.614, 13.306], [3.155, 3.699, 8.125], [9.185, 4.072, 5.866], [4.476, 6.372, 11.299], [1.346, 10.501, 9.566], [9.959, 8.54, 11.857], [8.029, 8.191, 9.636], [2.905, 9.26, 7.858], [3.629, 9.384, 10.302], [5.847, 3.102, 10.238], [2.333, 9.24, 9.372], [1.441, 1.63, 7.561], [7.373, 2.01, 6.045], [2.531, 6.176, 7.575], [7.741, 3.559, 6.496], [5.068, 5.57, 7.855], [2.299, 7.861, 5.635], [6.284, 1.317, 8.316], [2.742, 3.484, 13.425], [1.386, 2.742, 9.848], [9.622, 8.133, 9.356], [5.581, 5.252, 11.713], [8.43, 1.144, 12.645], [8.574, 0.166, 7.587], [6.249, 9.061, 11.534], [7.752, 3.458, 8.152], [3.706, 10.255, 11.653], [6.987, 2.482, 9.256], [5.362, 3.637, 11.748], [9.183, 1.92, 11.423], [7.122, 0.737, 7.06], [2.515, 6.272, 5.958], [0.587, 4.054, 7.581], [2.912, 1.11, 11.258], [6.272, 2.898, 12.835], [3.69, 5.805, 9.952], [2.121, 0.061, 5.657], [1.067, 1.28, 5.992], [8.539, 7.84, 12.296], [4.037, 5.784, 5.481], [10.129, 0.573, 5.658], [1.563, 7.958, 9.988], [3.575, 5.255, 8.41], [0.416, 9.106, 7.082], [9.481, 3.445, 11.825], [7.108, 8.424, 6.661], [8.911, 6.719, 13.418], [5.492, 5.781, 6.295], [1.964, 9.177, 6.532], [7.215, 9.463, 10.274], [5.303, 10.322, 11.966], [1.657, 3.068, 8.297], [7.347, 8.009, 8.221], [1.466, 1.279, 10.541], [7.963, 7.128, 10.913], [6.373, 9.893, 6.502], [5.364, 7.75, 11.183], [8.82, 4.628, 14.385], [0.101, 7.644, 10.583], [0.985, 2.749, 5.283], [1.237, 5.369, 5.41], [8.227, 1.874, 10.132], [6.233, 7.219, 6.029], [6.572, 4.59, 5.968], [0.334, 4.105, 5.98], [7.322, 8.805, 12.756], [2.922, 9.637, 12.942], [2.594, 8.294, 19.769], [0.831, 3.361, 21.584], [4.343, 7.181, 20.056], [6.088, 5.774, 19.57], [1.692, 9.21, 17.331], [4.343, 4.59, 17.061], [7.847, 0.554, 21.521], [0.524, 8.057, 16.359], [4.339, 3.365, 21.583], [0.837, 0.552, 21.527], [4.337, 1.93, 20.058], [6.88, 5.444, 15.555], [0.843, 7.178, 20.063], [9.719, 1.024, 17.083], [7.835, 3.364, 21.58], [4.222, 1.792, 17.994], [3.4, 6.686, 12.473], [7.885, 4.415, 17.698], [4.582, 9.865, 17.39], [9.585, 4.514, 21.158], [0.926, 1.436, 17.894], [6.173, 5.446, 17.559], [2.581, 0.517, 19.573], [2.736, 0.362, 17.492], [1.175, 8.756, 14.543], [2.665, 5.677, 17.391], [2.585, 4.513, 21.158], [5.607, 8.329, 16.648], [6.087, 3.045, 19.763], [9.974, 4.94, 17.612], [4.335, 5.805, 21.524], [0.833, 1.927, 20.056], [4.349, 8.613, 21.584], [5.99, 0.985, 17.391], [2.182, 6.678, 15.694], [6.088, 4.515, 21.152], [7.842, 8.614, 21.582], [6.093, 8.297, 19.761], [2.938, 7.716, 14.085], [1.879, 2.11, 13.36], [9.586, 5.774, 19.577], [7.802, 3.457, 15.772], [0.774, 6.751, 17.962], [9.596, 9.766, 21.154], [9.596, 8.295, 19.769], [5.888, 2.735, 16.221], [7.103, 7.206, 17.735], [10.222, 0.786, 14.94], [0.848, 8.61, 21.59], [4.431, 7.003, 17.851], [10.189, 4.966, 12.76], [1.558, 0.358, 14.145], [7.838, 1.93, 20.052], [6.096, 9.763, 21.153], [9.492, 9.417, 16.659], [4.591, 8.075, 14.989], [6.09, 0.521, 19.57], [7.834, 5.806, 21.53], [7.843, 7.18, 20.057], [4.34, 0.554, 21.526], [2.584, 3.042, 19.772], [9.591, 0.52, 19.566], [2.579, 5.769, 19.574], [2.747, 0.697, 15.55], [9.617, 3.038, 16.536], [3.59, 3.621, 14.768], [6.911, 9.909, 16.454], [0.837, 5.802, 21.535], [2.594, 9.763, 21.158], [7.879, 1.578, 17.88], [9.585, 3.048, 19.764], [8.989, 1.069, 14.128], [1.297, 4.276, 17.477], [4.501, 3.482, 15.956], [3.775, 3.503, 12.128], [8.124, 9.001, 16.109], [7.661, 7.807, 15.281], [7.764, 1.685, 14.793], [7.178, 1.864, 13.336]]}, "run_times": ["melt and quench of 2 cells with the learned potential PET-MAD, 64 runs (152 atoms): 2,042 to 4,110 s each on 4 vCPUs (AMD EPYC, Intel Xeon).", "r²SCAN relaxation, 128 runs (152 atoms): 95 to 919 s each on 16 vCPUs (AMD EPYC, Intel Xeon).", "HSE06 single point, 4 runs (152 atoms): 384 to 696 s each on 16 vCPUs (AMD EPYC, Intel Xeon)."]}